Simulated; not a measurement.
{"molecule": "Ti(CF3)4", "what": "How tetrakis(trifluoromethyl)titanium ionises, takes up an electron and breaks into ions, in the gas", "formula": "C4F12Ti", "ligands": {"CF3": "trifluoromethyl"}, "about": "Each species is calculated as one molecule in vacuum, in its lowest form found. Molecules are chosen to fill series, and some have never been made.", "series": ["The ions of M(CF3)4, in the gas", "The ions of TiX4, in the gas", "The ions of Ti(CF3)₄₋ₙClₙ, in the gas", "The ions of Ti(CF3)₄₋ₙ(OMe)ₙ, in the gas", "Ions by the loss of CF3 from M(CF3)4, in the gas", "Ions by the loss of X from TiX4, in the gas"], "method": {"program": "PySCF 2.15.1, with density fitting. Our own code converges most of its orbitals, by direct minimisation, moves the atoms, and does some of its sums in a faster order.", "structures": "Relaxed in ωB97X-D3(BJ) and def2-TZVP (def2-SVP on C and H past 12 atoms), with core potentials beyond Kr, and with diffuse s and p functions for an anion. Differences of its forces gave the harmonic vibrations. Hirshfeld's charges and spins rest on spherical, spin-restricted Hartree–Fock atoms in their ground configurations, with fractional fillings.", "search": "A neutral's shapes, conformers and spins were searched with the learned potential OrbMol-v2, and then with DFT. Each ion was relaxed in its likely spins, first in def2-SVP, from the neutral's structure, from forms that the potential proposed and, with up to 8 atoms, from stretched and bent ones. It's the lowest form that any start reached, even if its bonds changed. Other isomers weren't searched for, and may lie lower.", "energies": "Differences of single points on those structures, with all electrons and scalar relativity (X2C), in x2c-TZVPPall with diffuse s, p and d functions (on H, x2c-TZVPall with a diffuse s). Each electronic state is the lowest found in ωB97X-D3(BJ), and the other methods start from it. Open shells are unrestricted, and so is a singlet where that was found to lower it. The main method is ωB97M-V, whose VV10 term is added after convergence, and B2GP-PLYP is a double hybrid. Each species has the spin that is lowest in ωB97M-V, unless all three other functionals put another lower. PBE0, and r²SCAN more so, tend to spread a hole or an extra electron too widely, which makes such ions too stable. An anion counts only if it holds its electron, in ωB97M-V and at its own structure, since the energy of one that doesn't depends on the basis.", "shared_terms": "Every method's value includes the same spin–orbit shift, from two-component X2C with Boettger's screening, in a split-valence basis, with 30% exact and 70% non-collinear Slater exchange, whose spin part is scaled where a transition metal's spin would otherwise change. In tests that scaling itself lowered a state by up to 0.14 eV (2% of an ionisation energy), and which states had it isn't recorded. The shift can also miss much of a degenerate level's lowering, which matters most in small radicals of heavy metals. Adiabatic values and thresholds are for 0 K, with the same unscaled zero-point energies. Vertical ones have none. An affinity is positive where the anion lies below the neutral.", "neutrals_whose_search_was_refined_in_PBE0-D3(BJ)_in_dft": ["Ti(CF3)4", "CF3"]}, "checks_against_measurements": ["On 24 measured vertical ionisation energies of transition metals' compounds (d⁰ and d¹⁰ halides and oxides, metallocenes and two carbonyls), ωB97M-V is off by a mean of 0.22 eV (2.3%), which passes the limit of 5% that was set beforehand, as do its trends. It had no case like this one, so this counts as unchecked.", "On 23 measured adiabatic ionisation energies of transition metals' compounds (small oxides, carbonyls, Cp compounds and three monofluorides), ωB97M-V is off by a mean of 0.22 eV (2.9%), which passes the limit of 5% that was set beforehand, as do its trends. It had no case like this one, so this counts as unchecked.", "On 36 measured adiabatic electron affinities of transition metals' compounds (mostly oxides and carbonyls, with only two halides), ωB97M-V is off by a mean of 0.20 eV (9.8%), which passes the limit of 12% that was set beforehand, as do its trends. It had no case like this one, so this counts as unchecked.", "On 14 measured vertical detachment energies (two thirds of them of metal halides' closed-shell anions), ωB97M-V is off by a mean of 0.13 eV (2.7%), but that is too few to judge. It gave no value for 1 more. Its mean signed error is -2.0%, and its largest is 0.22 eV. Its differences between related molecules are 17% off, and 5 of the 5 that are clearly not zero have the right sign. The other methods' mean errors are PBE0-D3(BJ) 11.1% on 14, r²SCAN-D4 15.0% on 14, B2GP-PLYP-D3(BJ) 5.4% on 14, CCSD(T) 1.2% on 14.", "Vertical affinities and the other thresholds have no check of their own."], "check_of_the_search": "120 of these molecules, of up to 25 atoms, were drawn at random and calculated again from other starts, with twice the search. Of 63 main-group ones, 59 kept their ionisation energies and adiabatic affinity within 0.05 eV (about 0.5% of an ionisation energy), and in 1 a value changed by over 0.2 eV or only one search found the ion. Of 57 with a transition metal, 54 kept their ionisation energies and adiabatic affinity within 0.05 eV (about 0.5% of an ionisation energy), and in none a value changed by over 0.2 eV or only one search found the ion.", "check_in_a_second_code": "Psi4 1.11 repeated ωB97M-V's single points for 56 small molecules drawn at random, from its own first guess and with no search for the electronic state. Of 99 adiabatic ionisation energies and affinities, 88 agree within 0.02 eV (about 0.2% of an ionisation energy, or 1% of an affinity), and 9 differ by over 0.1 eV. In 8 of those Psi4's total energies are the higher, as they would be if it stopped in a higher state. The median difference is 0.3 meV. ", "doubts": ["For 53 smaller compounds of Ti(IV), ωB97M-V's adiabatic affinities were a median 0.24 eV (14%) above CCSD(T)'s, its covalent bond energies 0.31 eV (8%) below, and its thresholds of attachment 0.37 eV (15%) below. The double hybrid's medians were within about 0.1 eV.", "Some of these results are doubtful; see the notes after them."], "ionisation": {"vertical_ionisation_energy": {"eV": {"ωB97M-V": 11.62, "PBE0-D3(BJ)": 11.23, "r²SCAN-D4": 10.68, "B2GP-PLYP-D3(BJ)": 11.9}, "agreement": "They agree on its sign, and span 1.22 eV (10% of ωB97M-V's).", "of_which_eV": {"spin–orbit": 0.0}}, "adiabatic_ionisation_energy": {"the_ion_is": "loosely held pieces", "eV": {"ωB97M-V": 4.04, "PBE0-D3(BJ)": 4.37, "r²SCAN-D4": 4.22, "B2GP-PLYP-D3(BJ)": 4.2}, "agreement": "They agree on its sign, and span 0.33 eV (8% of ωB97M-V's).", "of_which_eV": {"zero-point": 0.09, "spin–orbit": 0.0}}, "the_ion's_relaxation_from_the_neutral's_structure_in_ωB97M-V_eV": -7.67, "the_orbital_that_is_emptied_in_ωB97M-V": {"percent_on": {"F 2p": 46, "C 2p": 27, "Ti 4s": 13, "C 2s": 9, "beyond the free atoms' filled and partly filled shells": 4}, "rms_radius_Å": 2.4, "without_that_electron_it_is_a": "doublet"}, "notes": ["Ti(CF3)4⁺ has 2 stretched or broken Ti–C bonds (3.48, 3.92 Å), 2 stretched or broken C–F bonds (2.89, 3.24 Å), 2 new Ti–F contacts at a bonding distance (1.75 Å) and 1 new C–C contact at a bonding distance (1.56 Å). Without the long bonds, its pieces are C2F6Ti (Hirshfeld charge +0.72) and C2F6 (Hirshfeld charge +0.27). DFT tends to favour such a sharing of the charge falsely.", "A spectrum is unlikely to show the adiabatic value, since that form is so unlike the neutral, and a barrier may lie between them."]}, "attachment": {"vertical_electron_affinity": {"eV": {"ωB97M-V": 3.41, "PBE0-D3(BJ)": 3.2, "r²SCAN-D4": 2.76, "B2GP-PLYP-D3(BJ)": 3.26}, "agreement": "They agree on its sign, and span 0.65 eV (19% of ωB97M-V's).", "of_which_eV": {"spin–orbit": 0.0}}, "adiabatic_electron_affinity": {"eV": {"ωB97M-V": 4.13, "PBE0-D3(BJ)": 3.83, "r²SCAN-D4": 3.5, "B2GP-PLYP-D3(BJ)": 3.95}, "agreement": "They agree on its sign, and span 0.63 eV (15% of ωB97M-V's).", "of_which_eV": {"zero-point": 0.05, "spin–orbit": 0.0}}, "anion's_vertical_detachment_energy": {"eV": {"ωB97M-V": 4.66, "PBE0-D3(BJ)": 4.39, "r²SCAN-D4": 3.91, "B2GP-PLYP-D3(BJ)": 4.48}, "agreement": "They agree on its sign, and span 0.75 eV (16% of ωB97M-V's).", "of_which_eV": {"spin–orbit": 0.0}}, "the_ion's_relaxation_from_the_neutral's_structure_in_ωB97M-V_eV": -0.67, "the_extra_electron's_orbital_in_the_relaxed_anion_in_ωB97M-V": {"percent_on": {"Ti 3d": 92, "beyond the free atoms' filled and partly filled shells": 5}, "rms_radius_Å": 1.1, "without_that_electron_it_is_a": "singlet"}}, "breaking": {"a_threshold_is": "The least energy that an electron has to bring, for two parts at rest in their lowest forms. An ion can appear later than that, since no barrier or rate of breaking is calculated, and attachment happens only at the molecule's resonances, which aren't calculated either. A negative threshold means that the step gives out energy. To break a bond into neutrals or an ion pair, an electron usually has to excite the molecule first, which can take several eV more than the energy given. Only the breaks that are listed were calculated, and another, such as one within a ligand or the loss of H2 or HX, may need less.", "breaks": [{"parts": [{"species": "Ti(CF3)3", "name": "tris(trifluoromethyl)titanium", "notes": ["No intact minimum of Ti(CF3)3 was found: in ωB97X-D3(BJ) it relaxed to a form with a broken C–F bond (3.12 Å)."]}, {"species": "CF3", "name": "trifluoromethyl radical", "spins": {"CF3": "doublet", "CF3⁺": "singlet", "CF3⁻": "singlet"}, "in_ωB97M-V_eV": {"adiabatic ionisation energy": 8.91, "adiabatic electron affinity": 1.84}}]}], "notes": ["Some or all of the channels that give an ion of Ti(CF3)3 are missing here, and they may need much less than those given."]}, "structures": [{"species": "Ti(CF3)4", "spin": "singlet", "in_ωB97X-D3(BJ)": {"parts": [{"part": "Ti", "count": 1, "Hirshfeld_charge_e": 0.48}, {"part": "CF3", "count": 4, "distances_Å": {"Ti–C": 2.116}, "Hirshfeld_charge_e": -0.12}], "angles_degrees": {"C–Ti–C": [109, 110]}, "zero_point_energy_eV": 1.418, "atoms_Å": "Ti 0.000 0.000 0.000; F 2.841 -0.396 0.202; C 1.806 -1.029 -0.396; F 2.062 -1.085 -1.722; F 1.761 -2.295 0.076; F -1.172 2.423 -0.984; C -0.284 1.514 -1.450; F -0.766 1.016 -2.609; F 0.872 2.160 -1.719; F -1.454 -2.285 -1.022; C -1.639 -1.336 -0.079; F -1.806 -1.956 1.112; F -2.782 -0.674 -0.369; F -1.133 1.069 2.445; C 0.097 0.900 1.912; F 0.685 2.114 1.822; F 0.824 0.144 2.765"}}, {"species": "Ti(CF3)4⁺", "spin": "doublet", "⟨S²⟩_in_ωB97M-V": 0.75, "starts_relaxed": {"by the learned potential": 18, "by DFT": 2}, "in_ωB97X-D3(BJ)": {"parts": [{"part": "Ti", "count": 1, "Hirshfeld_charge_e": 0.51, "Hirshfeld_spin": 0.75}, {"part": "CF3", "count": 1, "distances_Å": {"Ti–C": 2.207}, "Hirshfeld_charge_e": 0.1, "Hirshfeld_spin": 0.14}, {"part": "CF3", "count": 1, "distances_Å": {"Ti–C": 3.917}, "Hirshfeld_charge_e": 0.08, "Hirshfeld_spin": 0.0}, {"part": "CF3", "count": 1, "distances_Å": {"Ti–C": 2.225}, "Hirshfeld_charge_e": 0.12, "Hirshfeld_spin": 0.1}, {"part": "CF3", "count": 1, "distances_Å": {"Ti–C": 3.485}, "Hirshfeld_charge_e": 0.19, "Hirshfeld_spin": 0.01}], "angles_degrees": {"C–Ti–C": [23, 71, 91, 93, 150, 167]}, "zero_point_energy_eV": 1.506, "atoms_Å": "Ti 0.000 0.000 0.000; F 2.586 1.450 -0.921; C 1.318 1.555 -0.845; F 0.937 2.664 -1.346; F 0.970 -1.349 0.546; F -0.563 4.105 3.080; C -0.059 3.159 2.315; F -0.696 3.132 1.133; F 1.238 3.385 2.085; F 0.410 -1.857 -2.485; C -0.324 -0.944 -1.988; F -1.681 0.481 0.130; F -1.291 -0.682 -2.772; F -1.482 1.446 3.165; C -0.221 1.766 2.996; F 0.453 1.685 4.115; F 0.337 0.821 2.119"}}, {"species": "Ti(CF3)4⁻", "spin": "doublet", "⟨S²⟩_in_ωB97M-V": 0.75, "starts_relaxed": {"by the learned potential": 18, "by DFT": 3}, "in_ωB97X-D3(BJ)": {"parts": [{"part": "Ti", "count": 1, "Hirshfeld_charge_e": 0.38, "Hirshfeld_spin": 0.93}, {"part": "CF3", "count": 4, "distances_Å": {"Ti–C": 2.19}, "Hirshfeld_charge_e": -0.35, "Hirshfeld_spin": 0.02}], "angles_degrees": {"C–Ti–C": [103, 104, 112]}, "zero_point_energy_eV": 1.372, "atoms_Å": "Ti 0.000 0.000 0.000; F 3.039 -0.128 -0.408; C 1.938 -0.946 -0.382; F 1.868 -1.490 -1.651; F 2.295 -1.993 0.430; F -1.680 2.186 -1.335; C -0.485 1.531 -1.487; F -0.452 1.156 -2.806; F 0.478 2.516 -1.374; F -1.777 -2.107 -1.345; C -1.662 -1.416 -0.166; F -1.461 -2.388 0.797; F -2.919 -0.927 0.082; F -1.005 1.464 2.310; C 0.190 0.835 2.016; F 1.150 1.797 2.200; F 0.381 -0.057 3.041"}}], "notes_on_the_results": {"doubts": ["ωB97M-V probably spreads the hole over the fluorines too widely. For 112 smaller fluorides where r²SCAN is similarly low, its vertical ionisation energy was a median 0.31 eV (2%) below CCSD(T)'s, and mostly 0.1 to 0.5 eV.", "In the reference determinant of B2GP-PLYP-D3(BJ), Ti(CF3)4⁺ at the neutral's structure is a mixture of spins (⟨S²⟩ is 1.20, against 0.75 for a pure doublet), which makes B2GP-PLYP-D3(BJ) less sure."]}, "run_times": ["ωB97X-D3(BJ) relaxations of a neutral species, with its vibrations, and its single points in four functionals and with spin–orbit coupling, and its ions at that structure, its Hartree–Fock orbitals and its dipole in small fields, in PySCF (17 atoms): 2,740 s on 16 vCPUs (AMD EPYC).", "search over the ions' shapes, conformers and spins, with the learned potential OrbMol-v2, 2 runs (4 to 17 atoms): 17 to 121 s each on 4 vCPUs (AMD EPYC).", "ωB97X-D3(BJ) relaxations of a cation, with its vibrations, and its single points in four functionals and with spin–orbit coupling, in PySCF (17 atoms): 4,782 s on 16 vCPUs (AMD EPYC).", "ωB97X-D3(BJ) relaxations of an anion, with its vibrations, and its single points in four functionals and with spin–orbit coupling, in PySCF (17 atoms): 3,818 s on 16 vCPUs (AMD EPYC).", "search over shapes, conformers and spins, with the learned potential OrbMol-v2 (13 atoms): 35 s on 4 vCPUs (AMD EPYC).", "ωB97X-D3(BJ) relaxations of a neutral species, in PySCF (13 atoms): 806 s on 16 vCPUs (AMD EPYC).", "ωB97X-D3(BJ) relaxations of a neutral species, with its vibrations, and its single points in four functionals and with spin–orbit coupling, and its ions at that structure, its Hartree–Fock orbitals and its dipole in small fields, in PySCF (4 atoms): 141 s on 4 vCPUs (AMD EPYC).", "ωB97X-D3(BJ) relaxations of a cation, with its vibrations, and its single points in four functionals and with spin–orbit coupling, in PySCF (4 atoms): 104 s on 4 vCPUs (AMD EPYC).", "ωB97X-D3(BJ) relaxations of an anion, with its vibrations, and its single points in four functionals and with spin–orbit coupling, in PySCF (4 atoms): 121 s on 4 vCPUs (AMD EPYC)."]}